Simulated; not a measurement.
{"formula": "Ca3MgAg2", "space_group": "P4/mmm", "property": "plasma frequency and Fermi velocity", "method": {"name": "r²SCAN", "program": "The DFT code and BoltzTraP2 26.3.1", "known_error": "In our tests on 28 metals, its plasma frequencies missed the measured ones by 13% in the median and were mostly too high, most of all in the magnets Fe and FeSn, at 1.7 and 2.6 times the measured."}, "notes": ["BoltzTraP2 interpolated the bands from 819 irreducible k-points. The sums over the Fermi surface are at 300 K, without spin–orbit coupling. The plasma frequency is Drude's, unscreened. All electrons are taken to have one mean free path λ, which isn't calculated. Correlations that make electrons heavier are left out."], "structure": {"cell": {"a": 3.694, "c": 11.925}, "sites": [["Ca", "1a", 0, 0, 0], ["Ca", "2g", 0, 0, 0.3079], ["Mg", "1d", 0.5, 0.5, 0.5], ["Ag", "2h", 0.5, 0.5, 0.1566]], "relaxed_in": "r²SCAN", "starting_structure": "a calculated one from the Alexandria database"}, "values": {"plasma_frequency_eV": 5.52, "rms_fermi_velocity_1e5_m_per_s": 6.29, "resistivity_times_mean_free_path_1e-16_ohm_m2": 11.5, "lowest_plasma_frequency_eV": 5.4, "highest_plasma_frequency_eV": 5.59, "resistivity_times_mean_free_path_along_best_axis_1e-16_ohm_m2": 11.2, "resistivity_times_mean_free_path_along_worst_axis_1e-16_ohm_m2": 12.1}, "ground_state": {"method": "r²SCAN", "program": "dft", "energy_above_hull_meV_per_atom": 48, "magnetic_order": "none"}, "notes_on_the_results": {"notes": ["The plasma frequency is 5.59 eV in the ab plane and 5.40 along c, with a root mean square of 5.52. On their own k-mesh, these sums have 0.80 states per eV and atom at the Fermi level.", "The resistivity times λ is 11.2 × 10⁻¹⁶ Ω m² in the ab plane and 12.1 along c, with a harmonic mean of 11.5."]}, "run_times": {"this_property": ["r²SCAN single point with band energies, 2 runs (6 atoms, 288 k-points): 14 s (bands at 60 k-points) and 19 s (bands at 140 k-points) on 4 vCPUs (AMD EPYC).", "r²SCAN single point with band energies, 5 runs (6 atoms, 288 k-points): from 9 s (bands at 315 k-points) to 15 s (bands at 320 k-points) on 16 vCPUs (AMD EPYC), summing to 62 s.", "BoltzTraP2, band interpolation and Boltzmann transport, 4 runs (6 atoms, 7 bands): from 17 s (140 irreducible k-points) to 25 s (315 irreducible k-points) on 4 vCPUs (AMD EPYC), summing to 80 s.", "Together these used 24 vCPU-minutes."]}}